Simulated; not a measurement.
{"formula": "Sc11Rh4In9", "space_group": "Cmmm", "property": "magnetic ground state among collinear orders", "method": {"name": "r²SCAN", "program": "dft", "known_error": "On metals with no moment on V to Ni or in an f shell in our tests, it told rightly whether a magnet has a net moment or is an antiferromagnet in 4 of 7, gave moments to 7 of 18 that have no magnetic order, and made weak magnets' moments several times too large. Its competing phases and elements may have used any of our builds. Put on one zero, their energies agreed within 0.13 meV per atom in nine of ten, but about one magnetic run in fifty ended in another state."}, "notes": ["The moments are spins alone, and a site's is that within a sphere whose radius is about 0.4 of its atom's shortest bond.", "A label such as Sc3 counts that element's sites, in the structure's order.", "The polarisation is averaged over about 0.1 eV."], "caution": "Some of these results are doubtful; see the notes after them.", "values": {"magnetic_order": "ferromagnetic", "kind_of_order_is_decided_in_this_method": false, "net_moment_μB_per_formula_unit": 0.9, "magnetisation_T": 0.021, "site_moments_μB": {"Sc3": 0.3}, "spin_polarisation_at_fermi_level_percent": 1, "list_of_orders": [{"order": "parallel spins", "energy_meV_per_magnetic_atom": 0}, {"order": "spins opposed in none of the Sc3–Sc3 pairs at 6.64 Å and half at 8.04 Å", "energy_meV_per_magnetic_atom": 0.9}, {"order": "spins opposed in all of the Sc3–Sc3 pairs at 6.64 Å and half at 8.04 Å", "energy_meV_per_magnetic_atom": 1.1}, {"order": "spins opposed in none of the Sc3–Sc3 pairs at 6.64 Å and all at 8.04 Å", "energy_meV_per_magnetic_atom": 1.9}]}, "structure": {"cell": {"a": 14.037, "b": 21.009, "c": 3.361}, "sites": [["Sc", "2a", 0, 0, 0], ["Sc", "4g", 0.3118, 0, 0], ["Sc", "4i", 0, 0.1578, 0], ["Sc", "4i", 0, 0.3732, 0], ["Sc", "8p", 0.2461, 0.1697, 0], ["Rh", "8q", 0.1523, 0.3977, 0.5], ["In", "2c", 0.5, 0, 0.5], ["In", "8q", 0.1064, 0.2611, 0.5], ["In", "8q", 0.146, 0.0718, 0.5]], "relaxed_in": "r²SCAN", "starting_structure": "a calculated one from the Alexandria database"}, "ground_state": {"method": "r²SCAN", "program": "dft", "energy_above_hull_meV_per_atom": 0}, "notes_on_the_results": {"notes": ["By their coarse meshes of k-points, the list's energies can be several meV off.", "The magnetic order is undecided, since the lowest states are too close to rank with confidence. One of them has opposed spins and no net moment, and the values are for another. DFT often gives a metal weak moments that the real one lacks, so this one's may not be real.", "This is the lowest state found from 15 collinear starts. The list's distances and energies, per magnetic atom, are from rougher runs with fewer k-points, on the structure relaxed from parallel spins. With the two compared states relaxed and with the full k-points, the best other state lies 1.4 meV per magnetic atom higher. The list leaves out further states, from +4.1 up. The atoms that count as magnetic here are 2/11 of the Sc."]}}